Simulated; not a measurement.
{"reaction": "Sn(iPr-fmd)2 → Sn(iPr-fmd) + iPr-fmd", "what": "Loss of iPr-fmd from bis(N,N'-diisopropylformamidinato)tin as a radical, in the gas", "ligands": {"iPr-fmd": "N,N'-diisopropylformamidinato"}, "about": "Each species is calculated as one uncharged molecule in vacuum, in its lowest form found, whatever its form in a real solid, liquid or vapour. Molecules are chosen to fill series, and some have never been made.", "series": ["Loss of iPr-fmd from M(iPr-fmd)2 as a radical, in the gas", "Loss of X from SnX2 as a radical, in the gas"], "method": {"program": "The DFT code, in Gaussian basis sets, with all electrons and scalar relativity (X2C).", "structures": "Shapes, conformers and spins were searched with the learned potential OrbMol-v2. The lowest few of each spin were then relaxed in PBE0-D3(BJ), which also gave the harmonic vibrations. That used x2c-TZVPPall on C and H, and the energies' basis on other atoms.", "energies": "Single points on those structures, each with a search for lower electronic states, in x2c-TZVPPall (quadruple zeta from K on) with added diffuse functions, and with no counterpoise correction. Open shells are unrestricted, and so is a singlet where that lowers it. Each species has the spin that is lowest in ωB97M-V, which is the main method. ωB97M(2) is a double hybrid.", "thermal_terms": "An ideal gas at 1 bar, of rigid rotors with PBE0-D3(BJ)'s unscaled harmonic vibrations. The entropy of modes under about 100 cm⁻¹ is damped by Grimme's formula. Only one conformer counts, so entropies and free energies of floppy molecules are rough. All the methods share these terms, and the spin–orbit shift.", "charges_and_bond_orders": "Intrinsic charges and spin populations come from the DFT code's own form of intrinsic atomic orbitals, and bond orders are Wiberg–Mayer indices in similar orbitals.", "spin_orbit_coupling": "Its shift is that of self-consistent two-component PBE0, in a triple-zeta basis with spin–orbit core potentials on heavy atoms. A light degenerate radical has its first-order lowering instead, and a free F, Cl or Br atom has its hydride's shift plus that lowering (an atom's from the DFT code's built-in PBE atom)."}, "check_against_measurements": "This reaction counts as unchecked, as the check had too few cases like it. On 36 measured main-group bond enthalpies (nearly all to H, halogens or alkyls, and none of them to Ga or In), ωB97M-V is off by a mean of 10 kJ/mol (3.1%), and passes the marks that were set beforehand.", "check_of_the_search": "Of 139 random reactions that were searched again, with 2.5 times the effort and other random starts, 0 of 263 species and 2 of 32 saddles came out over 4 kJ/mol lower. The largest fall in a barrier was 41 kJ/mol (13%). The reaction enthalpies moved by a mean of 0.1 kJ/mol (0.04%). That leaves out 1 whose repeat hadn't ended.", "products_less_reactants": {"enthalpy_at_298_K_kJ_per_mol": {"ωB97M-V": 309.6, "PBE0-D3(BJ)": 293.8, "r²SCAN-D4": 286.4, "ωB97M(2)": 315.9}, "agreement": "The 4 values agree on its sign. They span 29 kJ/mol, or 10% of ωB97M-V's.", "its_parts_kJ_per_mol": {"ωB97M-V electronic energy": 320.0, "spin–orbit shift": -1.3, "PBE0-D3(BJ) zero-point energy": -9.4, "heating to 298 K": 0.3}, "PBE0-D3(BJ)_entropy_at_298_K_J_per_mol_K": 222, "ωB97M-V_Gibbs_energy_at_1_bar_kJ_per_mol": {"298 K": 243, "500 K": 197, "700 K": 150}, "D3(BJ)_dispersion's_part_of_PBE0's_value_kJ_per_mol": 33.2}, "the_broken_bond_in_PBE0-D3(BJ)": {"ligand": "iPr-fmd", "binds": "by 2 of its 2 possible donor atoms", "distances_Å": {"Sn–N": [2.188, 2.451]}, "sum_of_those_bonds'_orders": 0.92, "ligand's_intrinsic_charge_e": -0.35, "ligand's_Bader_charge_e": -0.62, "electronic_energy_to_part_the_unrelaxed_fragments_kJ_per_mol": 340, "their_relaxation_afterwards_kJ_per_mol": {"the rest": -16, "the ligand": -21}}, "ceilings_on_the_rate": {"method": "A rough ceiling, as no path was searched: the equilibrium constant, times the rate at which the two products would rejoin if every collision of hard spheres 5 Å across did so, and at most kT/h. A barrier to rejoining, a change of spin or the need to line up makes the real rate lower, perhaps by powers of ten. It's the forward rate alone, in the high-pressure limit, so a small molecule at a reactor's pressure can be far slower, and a surface far faster. The rates aren't checked against measurements, and an error of 10 kJ/mol changes one 8-fold at 300 °C. The methods share their entropies, whose error can be tenfold too, and isn't in the spread.", "200 °C": {"log10_of_the_rate_per_s": {"ωB97M-V": -12.8, "PBE0-D3(BJ)": -11.0, "r²SCAN-D4": -10.2, "ωB97M(2)": -13.5}, "spread_across_methods_in_powers_of_ten": 3.3, "in_ωB97M-V": {"set_by": "the products' parting", "ΔH_kJ_per_mol": 308, "log10_of_the_prefactor_of_exp(−ΔH/RT)_per_s": 21.2}}, "300 °C": {"log10_of_the_rate_per_s": {"ωB97M-V": -6.8, "PBE0-D3(BJ)": -5.4, "r²SCAN-D4": -4.7, "ωB97M(2)": -7.4}, "spread_across_methods_in_powers_of_ten": 2.7, "in_ωB97M-V": {"set_by": "the products' parting", "ΔH_kJ_per_mol": 306, "log10_of_the_prefactor_of_exp(−ΔH/RT)_per_s": 21.1}}, "400 °C": {"log10_of_the_rate_per_s": {"ωB97M-V": -2.6, "PBE0-D3(BJ)": -1.4, "r²SCAN-D4": -0.8, "ωB97M(2)": -3.1}, "spread_across_methods_in_powers_of_ten": 2.3, "in_ωB97M-V": {"set_by": "the products' parting", "ΔH_kJ_per_mol": 305, "log10_of_the_prefactor_of_exp(−ΔH/RT)_per_s": 21.1}}}, "species": [{"species": "Sn(iPr-fmd)2", "name": "bis(N,N'-diisopropylformamidinato)tin", "formula": "C14H30N4Sn", "spin": "singlet", "spins_tried": ["singlet", "triplet"], "starts_relaxed": {"by the learned potential": 62, "by DFT, until clearly higher": 3}, "in_PBE0-D3(BJ)": {"bonds_to_the_centre": [{"ligand": "iPr-fmd", "count": 1, "binds": "by 2 of its 2 possible donor atoms", "distances_Å": {"Sn–N": [2.195, 2.435]}, "sum_of_those_bonds'_orders": 0.92, "ligand's_intrinsic_charge_e": -0.35}, {"ligand": "iPr-fmd", "count": 1, "binds": "by 2 of its 2 possible donor atoms", "distances_Å": {"Sn–N": [2.188, 2.451]}, "sum_of_those_bonds'_orders": 0.92, "ligand's_intrinsic_charge_e": -0.35}], "angles_degrees": {"N–Sn–N": [57, 58, 91, 92, 95, 136]}, "centre's_charge_e": {"intrinsic": 0.7, "Bader": 1.24}, "dipole_moment_D": 1.12, "highest_filled_level_eV": -5.86, "orbital_gap_eV": 5.62, "zero_point_energy_kJ_per_mol": 1135.1, "entropy_at_298_K_J_per_mol_K": 699, "strongest_harmonic_infrared_bands_[cm⁻¹,km/mol]": [[1235, 197], [1378, 232], [1648, 1073], [3004, 231], [3129, 191]], "atoms_Å": "Sn 0.000 0.000 0.000; C -0.082 3.688 -1.514; C 0.793 3.631 -0.272; C 2.219 4.063 -0.590; N 0.756 2.297 0.286; C 0.556 2.127 1.561; N 0.314 0.900 1.977; C 0.199 0.572 3.378; C -1.119 -0.133 3.652; C 1.387 -0.269 3.827; H -0.075 4.686 -1.955; H -1.112 3.418 -1.277; H 0.286 2.982 -2.263; H 0.385 4.341 0.464; H 2.235 5.080 -0.989; H 2.842 4.036 0.305; H 2.667 3.400 -1.332; H 0.552 2.965 2.274; H 0.210 1.515 3.944; H -1.175 -1.053 3.068; H -1.963 0.502 3.374; H -1.213 -0.396 4.707; H 1.307 -0.528 4.885; H 2.321 0.273 3.671; H 1.427 -1.188 3.240; C 4.007 0.673 0.270; C 3.331 -0.250 -0.735; C 3.146 0.426 -2.084; N 2.058 -0.707 -0.235; C 1.878 -1.930 0.224; N 0.740 -2.197 0.797; C 0.365 -3.576 1.015; C -0.575 -4.055 -0.085; C -0.272 -3.756 2.382; H 4.169 0.154 1.216; H 4.972 1.022 -0.104; H 3.371 1.538 0.461; H 3.972 -1.133 -0.878; H 2.731 -0.271 -2.813; H 2.455 1.265 -1.984; H 4.094 0.809 -2.467; H 2.663 -2.691 0.097; H 1.275 -4.196 0.976; H -0.103 -3.967 -1.065; H -0.864 -5.097 0.068; H -1.482 -3.445 -0.093; H -1.204 -3.190 2.444; H -0.506 -4.807 2.563; H 0.391 -3.408 3.174"}}, {"species": "Sn(iPr-fmd)", "name": "(N,N'-diisopropylformamidinato)tin", "formula": "C7H15N2Sn", "spin": "doublet", "⟨S²⟩_in_ωB97M-V": 0.754, "spins_tried": ["doublet", "quartet"], "starts_relaxed": {"by the learned potential": 66, "by DFT, until clearly higher": 6}, "in_PBE0-D3(BJ)": {"bonds_to_the_centre": [{"ligand": "iPr-fmd", "count": 1, "binds": "by 2 of its 2 possible donor atoms", "distances_Å": {"Sn–N": [2.23, 2.23]}, "sum_of_those_bonds'_orders": 1.16, "ligand's_intrinsic_charge_e": -0.27}], "angles_degrees": {"N–Sn–N": [59]}, "centre's_charge_e": {"intrinsic": 0.27, "Bader": 0.62}, "centre's_intrinsic_spin_population": 0.96, "dipole_moment_D": 2.32, "highest_filled_level_eV": -4.06, "orbital_gap_eV": 2.7, "zero_point_energy_kJ_per_mol": 565.7, "entropy_at_298_K_J_per_mol_K": 480, "strongest_harmonic_infrared_bands_[cm⁻¹,km/mol]": [[1374, 149], [1627, 525], [3045, 122], [3122, 128], [3134, 98]], "atoms_Å": "Sn 0.000 0.000 0.000; C 1.522 3.544 1.125; C 0.088 3.172 1.470; C -0.901 3.892 0.565; N -0.094 1.745 1.385; C -0.486 1.004 2.396; N -0.618 -0.274 2.125; C -1.016 -1.256 3.101; C 0.107 -2.254 3.345; C -2.290 -1.958 2.658; H 1.675 4.623 1.198; H 2.225 3.044 1.792; H 1.754 3.238 0.102; H -0.108 3.475 2.508; H -0.778 4.974 0.634; H -0.743 3.596 -0.475; H -1.928 3.639 0.833; H -0.688 1.421 3.391; H -1.221 -0.729 4.045; H 0.348 -2.782 2.419; H -0.182 -2.994 4.094; H 1.010 -1.746 3.685; H -2.123 -2.477 1.710; H -3.098 -1.241 2.509; H -2.609 -2.696 3.397"}}, {"species": "iPr-fmd", "name": "the neutral radical of the N,N'-diisopropylformamidinato ligand", "formula": "C7H15N2", "smiles": "CC(C)[N]C=NC(C)C", "spin": "doublet", "⟨S²⟩_in_ωB97M-V": 0.785}], "run_times": ["search over shapes, conformers and spins, with the learned potential OrbMol-v2, 3 runs (24 to 49 atoms): 85 to 1,267 s each on 4 vCPUs (AMD EPYC).", "PBE0-D3(BJ) relaxations and vibrations, in the DFT code (49 atoms): 896 s on 32 vCPUs (AMD EPYC).", "single points in four functionals, with PBE0's charges and bond orders, in the DFT code (49 atoms): 249 s on 32 vCPUs (AMD EPYC).", "PBE0-D3(BJ) relaxations and vibrations, in the DFT code (25 atoms): 1,043 s on 16 vCPUs (Intel Xeon).", "single points in four functionals, with PBE0's charges and bond orders, in the DFT code (25 atoms): 162 s on 16 vCPUs (AMD EPYC).", "PBE0-D3(BJ) relaxations and vibrations, in the DFT code (24 atoms): 159 s on 8 vCPUs (AMD EPYC).", "single points in four functionals, with PBE0's charges and bond orders, in the DFT code (24 atoms): 88 s on 8 vCPUs (AMD EPYC).", "PBE0 single points without and with spin–orbit coupling, in the DFT code (49 atoms): 44 s on 16 vCPUs (AMD EPYC).", "PBE0 single points without and with spin–orbit coupling, in the DFT code, 2 runs (24 to 25 atoms): 150 to 175 s each on 8 vCPUs (AMD EPYC).", "PBE0-D3(BJ) single points of the two unrelaxed fragments, in the DFT code (25 atoms): 27 s on 16 vCPUs (AMD EPYC)."]}